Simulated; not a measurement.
{"formula": "SnGeS3", "space_group": "P2_1/c", "property": "point defect", "of": {"defect": "In on Sn's site"}, "method": {"name": "HSE06 supercell at one k-point, with the atoms held where r²SCAN+rVV10 left them after a search in PBEsol, and corrected for its size", "program": "VASP 6.6.1, with our DFT code for the band gap and the permittivities, and pydefect 0.10.1 for the correction", "known_error": "Twenty donors' levels were 0.13 eV from measured ones on average, but the eight deeper than 0.1 eV were 0.3 off and the worst 1.2; it binds localised holes less deeply than our study in r²SCAN, by up to 2 eV in the widest gaps."}, "notes": ["Charges from +1 to −1 were calculated, in a supercell of 60 atoms whose images lie 10.1 Å apart. There, at one mean-value k-point, away from Γ, VASP relaxed nine defect structures with PBEsol, and then, with r²SCAN+rVV10, the best at each charge that the defect held. A relaxation stops, often at its first step in the second functional, once it is predicted to gain under 4 meV more in the first or 8 meV in the second, and that gain is counted. One that runs out of steps may have up to 50 meV left. The size correction (after Kumagai and Oba) uses a static permittivity of 9 to 57 by axis.", "VASP then ran HSE06 on four of the defect's structures and on the perfect cell, with the atoms held. Those are the states that were stable in r²SCAN or might become so, and the hybrid hasn't tested any other charge. The valence-band top is the perfect cell's highest level, moved by r²SCAN's step from its k-point to the true top, and the gap of 2.2 eV is HSE06's by our DFT code. These values leave out spin–orbit coupling, which hardly changes the ground state's gap.", "Only the nearest neighbours are listed, so longer bonds may be left out.", "The remaining notes are on the crystal's structure and ground state.", "The gap in r²SCAN+rVV10 is typically 20 to 30% too narrow, by our tests."], "caution": "The crystal's structure or ground state is in some doubt; see the notes after the results.", "structure": {"cell": {"a": 7.312, "b": 10.14, "c": 6.849, "beta": 105.2}, "sites": [["Sn", "4e", 0.1234, 0.0802, 0.2743], ["Ge", "4e", 0.3177, 0.7093, 0.4966], ["S", "4e", 0.0529, 0.6769, 0.9196], ["S", "4e", 0.2225, 0.5054, 0.415], ["S", "4e", 0.4907, 0.2159, 0.6873]], "relaxed_in": "r²SCAN+rVV10", "starting_structure": "a measured one from the Crystallography Open Database"}, "values": {"host_band_gap_eV": 2.17, "stable_charges": [1, -1], "further_charges_may_be_stable": true, "transition_levels": [{"charges": "+1/-1", "above_valence_band_eV": 0.92, "below_conduction_band_eV": 1.25}]}, "ground_state": {"method": "r²SCAN+rVV10", "program": "our DFT code", "energy_above_hull_meV_per_atom": 0, "magnetic_order": "none"}, "notes_on_the_results": {"notes": ["As the Fermi level rises through the gap, the defect's charge goes from +1 to −1. (+1/−1) lies 0.92 eV above the valence-band top and 1.25 eV below the conduction-band bottom. It takes more than one electron at once, but there the charge 0 lies 0.08 eV higher, so near that a negative U isn't shown.", "Counting from the valence-band top, the study from r²SCAN+rVV10's energies, in the same gap, has (+1/0) at 0.76 eV; (0/−1) at 0.87 eV. That study's energy at a charge of 0 isn't plain r²SCAN's, whose self-interaction tends to spread a carrier. The trapped hole's energy is taken from its orbital, as calculated in the same structure without that carrier.", "At a charge of −1, it has 7 S at 2.94 to 3.42 Å, where Sn had 6 S at 2.63 to 3.56 Å, and lies 0.3 Å off the site. At a charge of +1, it has 5 S at 2.48 to 2.78 Å, where Sn had 5 S at 2.63 to 2.93 Å, and lies 0.6 Å off the site.", "With self-interaction taken out, the study in r²SCAN traps a hole 0.87 eV from the valence-band top, at a charge of 0. Methods can differ by half an eV or more on such a carrier, even on one structure.", "The remaining notes are on the crystal's structure and ground state.", "Learned potentials relaxed some other structures of this formula and put them higher, and DFT didn't calculate them, so one may still be lower."]}, "run_times": {"this_property": ["Our DFT code, r²SCAN single point (20 atoms, 20 k-points): 8 s on 4 vCPUs (AMD EPYC).", "Our DFT code, r²SCAN single point (20 atoms, 90 k-points): 15 s on 16 vCPUs (AMD EPYC).", "Our DFT code, r²SCAN single point with band energies, 2 runs (20 atoms, 20 k-points): 9 s (bands at 30 k-points) and 16 s (bands at 78 k-points) on 16 vCPUs (AMD EPYC).", "Our DFT code, r²SCAN single point with band energies (20 atoms, 20 k-points, bands at 10 k-points): 10 s on 4 vCPUs (AMD EPYC).", "Our DFT code, HSE06 single point with band energies (20 atoms, 24 k-points, bands at 2 k-points): 2.1 min on 32 vCPUs (AMD EPYC).", "Our DFT code, r²SCAN single point with band energies (20 atoms, 40 k-points, bands at 4 k-points): 20 s on 4 vCPUs (AMD EPYC).", "Our DFT code, r²SCAN DFPT Γ-point phonons, permittivity and Born charges with their ground state (20 atoms, 32 k-points, further k-points of its own for the field's response): 88 s on 16 vCPUs (AMD EPYC).", "Our DFT code, r²SCAN DFPT Γ-point phonons with their ground state (20 atoms, 120 k-points): 2.5 min on 16 vCPUs (AMD EPYC).", "pydefect, finite-size charge corrections, 17 runs: 2 to 4 s each on 4 vCPUs (AMD EPYC), summing to 48 s.", "Its runs, timed or not, include those on the perfect crystal, and the semilocal search for the defect's structures."]}}